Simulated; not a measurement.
{"formula": "K4(H3AsO4)(HSO4)2(SO4)", "space_group": "P-1", "property": "orbital make-up of the electronic states", "method": {"name": "r²SCAN, with Löwdin's projections of the states", "program": "our DFT code", "known_error": "In our tests on 61 crystals, our DFT code and VASP agreed within 0.05 eV on a centre and 1 point on a share nine times in ten, but another choice of orbitals often changes a share by 10 to 60% of itself, and typically moves a centre by 0.1 eV, or by 0.3 for an early metal's d and 0.7 for a metal's p."}, "notes": ["Our DFT code projects the states on free atoms' orbitals, made orthogonal by Löwdin's method, and our own script averages over energy, so counts and shares are approximate.", "A shell's centre is the mean energy of the middle 80% of its filled states, over all its element's atoms, and its marks are the means around their 10% and 90% points. Its count includes its share of the bonds, so a formally empty shell has one too.", "Energies are from the valence-band top, and states are counted down to −12 eV, or −17 for K 3p and As 4s. A shell may have gaps between its marks, so its centre is a mean and needn't be a level. Weight in a distant band can pull a mark far out, and the centre too.", "The shares of the highest filled and the lowest empty state are means over any states that are degenerate with them. Those within 0.3 eV can differ, since a flatter band nearby can outweigh that state.", "The rest of the states lies in shells that aren't named, such as most elements' outer s, or in no orbital, as between the atoms. At the lowest empty state it is so large that the named shells are a poor description. Most metals' empty p shells aren't projected on, so their neighbours' counts and shares take in part of that weight.", "The remaining notes are on the crystal's structure and ground state.", "The gap in r²SCAN is typically 20 to 30% too narrow, by our tests."], "caution": "Some of these results are doubtful; see the notes after them.", "structure": {"cell": {"a": 8.896, "b": 10.113, "c": 10.69, "alpha": 72.57, "beta": 66.31, "gamma": 65.29}, "sites": [["K", "2i", 0.2167, 0.0456, 0.0063], ["K", "2i", 0.2323, 0.5726, 0.0951], ["K", "2i", 0.2441, 0.924, 0.3988], ["K", "2i", 0.2678, 0.479, 0.509], ["H", "2i", 0.1869, 0.4101, 0.8512], ["H", "2i", 0.2192, 0.7746, 0.8638], ["H", "2i", 0.2581, 0.2617, 0.2557], ["H", "2i", 0.3233, 0.1164, 0.6453], ["H", "2i", 0.3292, 0.7411, 0.6289], ["As", "2i", 0.4728, 0.8181, 0.7192], ["S", "2i", 0.0333, 0.6968, 0.7699], ["S", "2i", 0.0441, 0.1808, 0.6888], ["S", "2i", 0.4664, 0.3251, 0.8151], ["O", "2i", 0.0111, 0.1433, 0.8386], ["O", "2i", 0.0342, 0.5444, 0.7949], ["O", "2i", 0.06, 0.0606, 0.6304], ["O", "2i", 0.0726, 0.7205, 0.8821], ["O", "2i", 0.0778, 0.6772, 0.3507], ["O", "2i", 0.1412, 0.1969, 0.2343], ["O", "2i", 0.1677, 0.7202, 0.6351], ["O", "2i", 0.2253, 0.2071, 0.6211], ["O", "2i", 0.2739, 0.3194, 0.8851], ["O", "2i", 0.3129, 0.7988, 0.8739], ["O", "2i", 0.3325, 0.3092, 0.2654], ["O", "2i", 0.4282, 0.8241, 0.1412], ["O", "2i", 0.4442, 0.7591, 0.5992], ["O", "2i", 0.4771, 0.9863, 0.6819], ["O", "2i", 0.4721, 0.4381, 0.8698], ["O", "2i", 0.4992, 0.3606, 0.6655]], "relaxed_in": "r²SCAN", "starting_structure": "a calculated one from the Materials Project"}, "values": {"filled_shells": {"K 3p": {"electrons_per_atom": 6.0, "centre_eV": -10.8, "lower_mark_eV": -11.0, "upper_mark_eV": -10.6}, "H 1s": {"electrons_per_atom": 0.4, "centre_eV": -7.78, "lower_mark_eV": -10.1, "upper_mark_eV": -4.1}, "As 4s": {"electrons_per_atom": 0.6, "centre_eV": -9.71, "lower_mark_eV": -10.7, "upper_mark_eV": -6.2}, "As 4p": {"electrons_per_atom": 1.3, "centre_eV": -5.55, "lower_mark_eV": -8.1, "upper_mark_eV": -2.9}, "S 3p": {"electrons_per_atom": 1.3, "centre_eV": -5.8, "lower_mark_eV": -8.2, "upper_mark_eV": -3.6}, "O 2p": {"electrons_per_atom": 4.9, "centre_eV": -2.81, "lower_mark_eV": -7.0, "upper_mark_eV": -0.3}}, "shares_within_0.3_eV_of_the_valence_band_top_percent": {"O 2p": 99, "the rest": 1}, "shares_within_0.3_eV_of_the_conduction_band_bottom_percent": {"As 4s": 29, "O 2p": 28, "H 1s": 6, "the rest": 37}, "shares_of_the_highest_filled_state_percent": {"O 2p": 99, "the rest": 1}, "shares_of_the_lowest_empty_state_percent": {"As 4s": 23, "O 2p": 22, "H 1s": 6, "the rest": 49}}, "ground_state": {"method": "r²SCAN", "program": "our DFT code", "energy_above_hull_meV_per_atom": 0, "magnetic_order": "none"}, "notes_on_the_results": {"notes": ["What a shell has below the lowest energy that is counted, as in the 2s bands of N, O and F, is left out, so its count can be short. That limit may run through a band here, so the marks and centres of H 1s may depend on it.", "The highest energy at which K 3p holds most of the states is −10.62 eV, and the next band begins 0.30 eV above that."]}, "run_times": {"this_property": ["Our DFT code, r²SCAN single point with density of states (58 atoms, 36 k-points, 288-point k-mesh for the density of states): 5.3 min on 16 vCPUs (AMD EPYC)."]}}